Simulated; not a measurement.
{"formula": "NbSi2", "space_group": "P6_222", "property": "relaxed structure and ground state", "method": {"name": "r²SCAN-L", "program": "VASP 6.6.1", "in_general": "The crystal is relaxed with density functional theory in VASP, a plane-wave PAW code, using r²SCAN-L, a meta-GGA functional that takes the density's Laplacian in place of the orbitals' kinetic energy, with spin. DFT starts from a learned potential's guess (PET-MAD or PET-OMat) where that lies near the starting structure, and from the starting structure too where the guess goes far. A few collinear magnetic orders are tried wherever a moment survives, and the relaxation keeps the starting symmetry unless such an order lowers it. All this is at 0 K, for perfectly ordered crystals, without zero-point energy, spin–orbit coupling, a Hubbard U or long-range dispersion forces. VASP gives the energies, forces and stresses, and our own optimiser moves the atoms and the cell, with the stress corrected for the finite cutoff. With moments it converges badly in VASP at these settings. In our tests on 16 small magnets a tenth of its runs failed, and only four crystals had a result after four or more hours on 16 CPUs. Four elements that it doesn't take here converged in it to energies that seem too low by over 0.1 eV per atom, and a compound could do the same.", "caveats": ["In our tests this functional took one or more elements, which it isn't run on, to energies that seem too low by over 0.1 eV per atom. A compound could do the same."]}, "structure": {"cell": {"a": 4.806, "c": 6.578}, "sites": [["Nb", "3c", 0.5, 0, 0], ["Si", "6i", 0.1583, 0.3166, 0]], "relaxed_in": "r²SCAN-L", "starting_structure": "a measured one from the Crystallography Open Database", "before_relaxation": {"space_group": "P6_222", "cell": {"a": 4.797, "c": 6.592}, "sites": [["Nb", "3c", 0.5, 0, 0], ["Si", "6i", 0.1593, 0.3186, 0]]}}, "values": {"volume_Å3_per_atom": 14.62, "density_g_per_cm3": 5.65, "formation_energy_eV_per_atom": -0.431, "band_gap_eV": 0.0, "magnetic_order": "none"}, "measured": ["Measured at an unlisted temperature: a = 4.797 Å and c = 6.592 Å (Materials Research Society Symposia Proceedings 646 N4.3.1, 2001; COD 1532204). The relaxed volume is 0.2% larger. In the measured cell, the relaxed fractional coordinates put every atom within 0.01 Å of its measured place."], "notes_on_the_results": {"notes": ["Relaxed NbSi₂: space group P6_222, 9 atoms in the primitive cell, 14.62 Å³ per atom, 5.65 g/cm³", "Neighbours: Nb has 10 Si (4 at 2.61, 4 at 2.74 and 2 at 2.84 Å) and 4 Nb at 3.25 Å. Si has 5 Si (2 at 2.56, 1 at 2.64 and 2 at 2.85 Å) and 5 Nb (2 at 2.61, 2 at 2.74 and 1 at 2.84 Å).", "Formation energy: −0.431 eV per atom, from bcc Nb (space group Im-3m) and Si (space group Fd-3m).", "Magnetism: no moments. No lower state came from starting with parallel spins.", "Band gap (r²SCAN-L): none, so it is a metal. The density of states at the Fermi level, averaged over about 0.1 eV, is 0.36 per eV per atom."]}, "run_times": {"this_calculation": ["VASP, r²SCAN-L single point, 4 runs (9 atoms): from 98 s (245 k-points, light settings) to 3.1 min (245 k-points, spin-polarised, light settings) on 4 vCPUs, summing to 9.2 min.", "The learned potential PET-OMat, finite-difference Hessian to precondition DFT's relaxation (9 atoms): 9 s on 4 vCPUs (AMD EPYC).", "VASP, r²SCAN-L relaxation (9 atoms, 245 k-points, 3 steps): 92 s on 16 vCPUs (AMD EPYC).", "VASP, r²SCAN-L single point with band energies (9 atoms, 384 k-points, bands at 100 k-points): 1.9 min on 16 vCPUs (AMD EPYC).", "Together these used 92 vCPU-minutes."]}}